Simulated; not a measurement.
{"formula": "Rh6Zn5Sb", "space_group": "Immm", "property": "Mössbauer parameters", "of": {"nucleus": "121Sb"}, "method": {"name": "r²SCAN", "program": "dft", "known_error": "In our tests its isomer shifts missed 16 measured ones by 0.5 mm/s on average, and its quadrupole couplings missed 83 measured ones of various elements, three of them Sb's, by 10% in the median."}, "notes": ["The parameters are for atoms at rest. Velocities are for the γ ray of 37.13 keV. The coupling is eQVzz, for the ground level's tabulated quadrupole moment Q of −543 mb (Stone, IAEA, INDC(NDS)-0833, 2021).", "The isomer shift is against InSb, from the density at the nucleus by a straight line that is fitted to the measured shifts of 16 sites. In our tests that line put InSb itself at +0.47 mm/s, and not at zero. How well it ranks similar crystals hasn't been tested.", "Spin–orbit coupling is left out, which can move the gradients at and beside Sb. In our tests it moved some heavy elements' by next to nothing, and Bi's in Bi₂Se₃ by over half."], "values": {"sites": {"Sb": {"isomer_shift_mm_per_s": 3.53, "quadrupole_coupling_mm_per_s": 0.89, "Vzz_1e21_V_per_m2": -2.03, "asymmetry": 0.29, "Vzz_axis": "along c"}}}, "structure": {"cell": {"a": 4.278, "b": 6.05, "c": 12.833}, "sites": [["Rh", "4g", 0, 0.2482, 0], ["Rh", "8l", 0, 0.2503, 0.3341], ["Zn", "2b", 0, 0.5, 0.5], ["Zn", "4i", 0, 0, 0.1677], ["Zn", "4j", 0.5, 0, 0.327], ["Sb", "2c", 0.5, 0.5, 0]], "relaxed_in": "r²SCAN", "starting_structure": "a calculated one from the Alexandria database"}, "ground_state": {"method": "r²SCAN", "program": "dft", "energy_above_hull_meV_per_atom": 0, "magnetic_order": "none"}, "notes_on_the_results": {"notes": ["By Löwdin's projections, Sb's valence shell holds 1.48 s and 3.41 p electrons, of which the p orbital along the axis of Vzz holds 1.14 electrons, and the two across it 1.13 each on average. These counts move charge from anions to cations, so they compare only between sites with like neighbours, and to about 0.03 electron. In our tests an imbalance of under 0.2 electron followed the gradient poorly. In a few test crystals an s electron was worth about −19 mm/s of shift, and a p electron +1."]}, "run_times": {"this_property": ["r²SCAN single point with electric field gradients (12 atoms, 1,125 k-points): 19 s on 16 vCPUs (AMD EPYC).", "r²SCAN single point with electric field gradients (12 atoms, 540 k-points): 34 s on 4 vCPUs (AMD EPYC).", "r²SCAN single point (12 atoms, 540 k-points): 52 s on 4 vCPUs (AMD EPYC).", "Together these used 11 vCPU-minutes."]}}